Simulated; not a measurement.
{"formula": "Ca5Bi3F", "space_group": "I4/mcm", "property": "point defect", "of": {"defect": "interstitial F"}, "method": {"name": "HSE06 supercell at one k-point, with the atoms held where r²SCAN+rVV10 left them after a search in PBEsol, and corrected for its size", "program": "VASP 6.6.1, with our DFT code for the band gap and the permittivities, and pydefect 0.10.1 for the correction"}, "notes": ["Charges from +1 to −1 were calculated, in a supercell of 72 atoms whose images lie 12.2 Å apart. There, at one mean-value k-point, away from Γ, VASP relaxed nine defect structures with PBEsol, and then, with r²SCAN+rVV10, the best at each charge that the defect held. A relaxation stops, often at its first step in the second functional, once it is predicted to gain under 4 meV more in the first or 8 meV in the second, and that gain is counted. One that runs out of steps may have up to 50 meV left. The size correction (after Kumagai and Oba) uses a static permittivity of 18 to 25 by axis, from our DFT code's perturbation theory with r²SCAN. That functional gives this crystal a direct gap of only 0.48 eV, so the permittivity is a rough one, from a coarse k-mesh that avoids the points of high symmetry.", "Only its likeliest places were calculated, so a lower one may have been missed. Only the nearest neighbours are listed, so longer bonds may be left out.", "A shallow level's depth isn't the hybrid's own, since the model takes its mass and permittivity from the study in r²SCAN.", "The remaining notes are on the crystal's structure and ground state.", "Without spin–orbit coupling, the gap in r²SCAN+rVV10 of a compound of Pb, Bi or Po can be far wider than the real one, as it is in PbTe and Bi₂Te₃.", "With spin–orbit coupling a gap in r²SCAN+rVV10 is usually too narrow, so it needn't be nearer the real one than the gap without."], "caution": "Some of these results are doubtful; see the notes after them.", "values": {"host_band_gap_eV": 0.42, "stable_charges": [0, -1], "transition_levels": [{"charges": "0/-1", "above_valence_band_eV": 0.0, "below_conduction_band_eV": 0.42, "kind": "shallow acceptor"}]}, "structure": {"cell": {"a": 8.601, "c": 13.937}, "sites": [["Ca", "4c", 0, 0, 0], ["Ca", "16l", 0.1466, 0.6466, 0.1421], ["Bi", "4a", 0, 0, 0.25], ["Bi", "8h", 0.3429, 0.8429, 0], ["F", "4b", 0, 0.5, 0.25]], "relaxed_in": "r²SCAN+rVV10", "starting_structure": "a guess, made by putting other elements into another crystal's structure, and relaxing or resizing it with learned potentials"}, "ground_state": {"method": "r²SCAN+rVV10", "program": "our DFT code", "energy_above_hull_meV_per_atom": 0, "magnetic_order": "none"}, "notes_on_the_results": {"notes": ["VASP then ran HSE06 on two of the defect's structures and on the perfect cell, with the atoms held. Those are the states that were stable in r²SCAN or might become so, and the hybrid hasn't tested any other charge. The valence-band top is the perfect cell's highest level, moved by r²SCAN's step from its k-point to the true top, and the gap of 0.4 eV is HSE06's by our DFT code. Spin–orbit coupling is left out, and may narrow that gap by up to about 1 eV.", "As the Fermi level rises through the gap, the defect's charge goes from 0 to −1. (0/−1) is shallow: no deeper state of its hole was found, and a hydrogen-like model with a calculated band mass of 0.29 free-electron masses binds it by under 0.01 eV. No positive state was found to be stable in the gap.", "Counting from the valence-band top, the study from r²SCAN+rVV10's energies, in the same gap, has (0/−1) shallow, under 0.01 eV from the valence-band top by a hydrogen-like model.", "At a charge of −1, it has 3 Ca at 2.16 to 2.34 Å and 1 F at 2.52 Å.", "In HSE06 some of the charge is in a band at a charge of 0, so that state is left out.", "These further numbers aren't settled. A state at a charge of 0 isn't counted, since some of the charge is in a band. If it is counted, then by HSE06's own states, at 0 and −1, (0/−1) lies 0.21 eV inside the valence band. The energy of so spread a hole depends on the cell. At its one k-point, the perfect crystal's highest filled level lies 0.35 eV below the valence-band top, and the hole gains up to 0.06 eV by exchange with itself."], "on_the_method": {"known_error": "This sort of defect wasn't checked systematically, but donors' levels deeper than 0.1 eV were 0.3 eV from measured ones on average, and anion vacancies' 0.5 eV."}}, "run_times": {"this_property": ["Our DFT code, r²SCAN single point, 2 runs (18 atoms): 12 s (16 k-points) and 19 s (75 k-points) on 4 vCPUs (AMD EPYC).", "Our DFT code, r²SCAN single point with band energies (18 atoms, 75 k-points, bands at 49 k-points): 19 s on 16 vCPUs (AMD EPYC).", "Our DFT code, r²SCAN single point with band energies (18 atoms, 75 k-points, bands at 3 k-points): 18 s on 4 vCPUs (AMD EPYC).", "Our DFT code, HSE06 single point with band energies (18 atoms, 32 k-points, bands at 1 k-point): 2.6 min on 16 vCPUs (AMD EPYC).", "Our DFT code, r²SCAN single point with band energies (18 atoms, 75 k-points, bands at 4 k-points): 16 s on 4 vCPUs (AMD EPYC).", "Our DFT code, r²SCAN DFPT permittivity and Born charges with their ground state (18 atoms, 16 k-points): 2.9 min on 16 vCPUs (AMD EPYC).", "Our DFT code, r²SCAN DFPT Γ-point phonons with their ground state (18 atoms, 16 k-points): 18 min on 16 vCPUs (AMD EPYC).", "pydefect, finite-size charge corrections, 11 runs: 2 to 3 s each on 4 vCPUs, summing to 23 s.", "Its runs, timed or not, include those on the perfect crystal, and the semilocal search for the defect's structures."]}}